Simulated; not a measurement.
{"film": "amorphous Si₃N₄", "gas": "Ar", "method": "Plane-wave PAW DFT in VASP 6.6.1, at Γ, in fixed periodic cells with one neutral molecule or atom of the gas. The learned potential PET-MAD-S 1.6, with D3, proposed the sites and paths, and chose the optimiser's steps. Any structure here was then relaxed on r²SCAN+rVV10's own forces, with a cutoff of 400 eV and VASP's standard PAW datasets for most non-metals. Those settings also gave the vibrations, and leave multiple bonds such as N₂'s about 1% too long. Energies are single points at those structures, with more accurate datasets and a cutoff of 600 eV, in r²SCAN+rVV10, rev-vdW-DF2, PBE0-D3(BJ) and r²SCAN. The last lacks long-range dispersion, and any of them may prefer another site or path than the first's. Spin is assumed to be absent. Energies have no zero-point or thermal term, unless they say so.", "cells": "The film is modelled by 6 periodic cells, with no surface, which were chosen from 32 for a low energy, a wide gap and few dangling bonds. First learned NEP potentials quenched them from the melt at a median of about 20 K/ps and a chosen density, with springs against gas molecules, and the learned PET-MAD-S 1.6 annealed those. r²SCAN, in an earlier build of our DFT code, then aged each by keeping whichever of over 100 local disturbances lowered it, and r²SCAN+rVV10 relaxed it to zero stress. This case tried 5 of them, with their atoms relaxed again in VASP.", "check_against_measurements": "This case has no verdict of its own. r²SCAN+rVV10's medians, with zero-point energy, were compared with measurements by marks that were set beforehand. For He, Ne, H₂, O₂, Ar and N₂ in plain, melt-quenched amorphous SiO₂ they're 0.07 eV from silica glass's heats of solution on average, and five bind too strongly. That passes the mark of 0.1 eV, but is 64% of their mean size, so it shows little more than that they're small. SiO₂ of ordinary density that was built by bond switching does the same.", "known_errors": "These are in r²SCAN+rVV10, with percentages of the values' mean size. A case's cells scatter by 0.12 eV (33%) on average, as a standard deviation, so a median of five is itself rough. In cells of 22 films, nearly all of light elements, eight k-points, relaxing at the final settings, or single points in a second code (our DFT code) each moved the value by at most 0.006 eV (under 2%) on average, as did eight copies of the cell with one molecule, in the learned potential. A harder search from another seed found a site more than 0.05 eV lower in 1 of 30 cells, by 0.38 eV (57% of that one).", "film_alone": {"atoms_in_a_cell": {"N": 64, "Si": 48}, "density_g_per_cm3": 3.08, "median_gap_at_Γ_eV": {"r²SCAN+rVV10": 3.24, "rev-vdW-DF2": 2.81, "PBE0-D3(BJ)": 4.89, "r²SCAN": 3.26}}, "definitions": "A cell's energy of solution is that of moving one molecule or atom from the vacuum to the lowest site found in that cell, and is negative where it binds. The gas has to stay whole, with no new covalent bond, though it may bind to a metal's ion, and H₂O, NH₃, HF and H₂ to any cation. The potential relaxed it from dozens of starts in each cell, and r²SCAN+rVV10 from the lowest few of those. A real film also has rare sites that cells so small lack, which could hold the first of a gas more tightly. The gas's vibrations are harmonic, with the film held. One whose force constant is negative or under 0.05 eV/Å² is listed as soft, and is raised to that wherever it's used. The film's strain energy is that of its atoms as they stand, with the gas taken away, minus the relaxed film's. Two of the film's atoms count as bonded up to 0.33 Å beyond their covalent radii's sum, but not a metal to a metal, Si or Ge, nor two cations that only share an edge. A bond is listed as broken or made only if their distance also changes by more than 0.5 Å.", "cells_with_a_value": 5, "median_energy_of_solution_eV": {"r²SCAN+rVV10": 1.12, "rev-vdW-DF2": 1.21, "PBE0-D3(BJ)": 1.06, "r²SCAN": 1.45}, "methods_with_dispersion_agree": {"on_the_sign": true, "spread_eV": 0.15, "as_a_percent_of_r²SCAN+rVV10's": 13}, "r²SCAN+rVV10's_median_with_the_gas's_zero-point_energy_eV": 1.16, "by_cell": {"cell 1": {"energy_above_the_free_gas_eV": {"r²SCAN+rVV10": 0.93, "rev-vdW-DF2": 0.99, "PBE0-D3(BJ)": 0.87, "r²SCAN": 1.26}, "r²SCAN+rVV10": {"zero-point_energy_above_the_free_gas's_eV": 0.03, "gas's_wavenumbers_per_cm": [110, 200, 240], "nearest_contacts_Å": "Ar···N 2.77, Ar···Si 2.77, Ar···N 2.79, Ar···N 2.88, Ar···N 2.89, Ar···N 2.90", "gas's_Bader_charge": -0.04, "from_its_centre_to_the_untouched_film's_nearest_atom_Å": 2.69, "film's_largest_move_Å": "N 0.10", "film's_strain_energy_eV": 0.12, "film's_bonds_changed": "none", "film's_atoms_within_4_Å_of_that_centre": "N -1.13 2.26 -1.13; Si -2.25 1.61 -0.10; N -1.36 -2.22 -0.99; N 1.92 1.86 -1.07; N 0.84 2.34 1.49; N 2.52 -1.31 0.59; N 0.11 -2.42 1.62; N 1.14 -0.15 2.80; Si 1.59 -1.64 2.05; N -3.05 0.03 -0.42; Si -0.19 -3.10 0.06; N -0.07 0.80 -3.03; Si -2.72 -1.70 -0.03; Si 1.52 1.37 -2.69; N -2.56 -1.53 1.68; Si 1.58 3.09 0.11; Si 1.86 1.40 2.58; N -2.13 2.45 1.40; Si -0.69 2.59 2.34; Si -1.40 1.89 -2.81; N 1.30 -3.40 -0.76; Si 2.76 -2.40 -0.73; Si -1.34 -2.38 2.59; Si -0.10 -0.01 3.94; N -1.05 1.40 3.55"}}, "cell 2": {"energy_above_the_free_gas_eV": {"r²SCAN+rVV10": 2.37, "rev-vdW-DF2": 2.39, "PBE0-D3(BJ)": 2.22, "r²SCAN": 2.7}, "r²SCAN+rVV10": {"zero-point_energy_above_the_free_gas's_eV": 0.04, "gas's_wavenumbers_per_cm": [170, 230, 300], "nearest_contacts_Å": "Ar···N 2.54, Ar···N 2.68, Ar···Si 2.74, Ar···N 2.76, Ar···N 2.76, Ar···N 2.77", "gas's_Bader_charge": -0.06, "from_its_centre_to_the_untouched_film's_nearest_atom_Å": 2.28, "film's_largest_move_Å": "N 0.28", "film's_strain_energy_eV": 0.42, "film's_bonds_changed": "none", "film's_atoms_within_4_Å_of_that_centre": "N -2.00 0.62 1.45; N -1.27 -1.37 -1.93; Si 2.43 1.25 0.27; N 0.12 1.50 -2.32; N 1.70 -1.98 -0.92; N 2.47 0.42 -1.19; Si 0.35 -1.92 -2.03; Si -1.71 -0.97 2.04; N 1.31 2.56 0.05; N 2.25 0.30 1.79; N -0.13 -0.94 2.74; N -1.82 -2.24 0.83; Si 1.51 0.58 -2.56; Si 0.91 0.44 2.90; N 0.24 1.96 2.48; Si -2.43 -2.04 -0.81; Si 0.46 2.95 -1.42; Si -3.24 0.67 0.26; Si -1.51 2.00 2.41; Si 3.14 -1.12 -1.05; N 1.03 -0.94 -3.30; N -1.12 3.47 -0.97; Si 1.17 3.19 1.66; N -3.68 -0.91 -0.45; N -3.28 1.70 -1.04; Si 3.22 -1.12 1.94"}}, "cell 3": {"energy_above_the_free_gas_eV": {"r²SCAN+rVV10": 1.12, "rev-vdW-DF2": 1.21, "PBE0-D3(BJ)": 1.06, "r²SCAN": 1.45}, "r²SCAN+rVV10": {"zero-point_energy_above_the_free_gas's_eV": 0.04, "gas's_wavenumbers_per_cm": [130, 210, 250], "nearest_contacts_Å": "Ar···N 2.68, Ar···N 2.75, Ar···Si 2.80, Ar···N 2.83, Ar···N 2.87, Ar···N 2.93", "gas's_Bader_charge": -0.04, "from_its_centre_to_the_untouched_film's_nearest_atom_Å": 2.55, "film's_largest_move_Å": "N 0.13", "film's_strain_energy_eV": 0.17, "film's_bonds_changed": "none", "film's_atoms_within_4_Å_of_that_centre": "N -0.63 -1.09 -2.37; N -0.75 -0.89 2.49; Si 0.57 0.10 -2.74; N 0.90 2.68 0.11; N 1.54 -2.12 1.17; N 1.93 0.78 -2.07; Si 0.18 0.62 2.90; Si 2.25 1.79 0.79; N -2.26 -1.95 -0.29; Si -0.58 2.89 0.97; N -0.83 1.89 2.34; N 1.83 1.04 2.33; Si 0.23 -2.28 2.14; N -1.90 2.50 -0.17; N -3.02 0.25 1.03; N 3.24 0.55 0.07; Si -3.31 -0.74 -0.40; N -0.77 1.33 -3.16; Si -1.90 -0.14 -2.98; Si -2.51 -0.64 2.42; Si -1.67 2.66 -1.87; Si 3.43 0.10 -1.56; Si -0.09 -2.71 -2.66; N -3.24 0.20 -1.97; Si -1.68 -3.43 -0.33; Si -3.22 1.95 0.82; N 1.52 -2.86 -2.19"}}, "cell 4": {"energy_above_the_free_gas_eV": {"r²SCAN+rVV10": 0.96, "rev-vdW-DF2": 1.02, "PBE0-D3(BJ)": 0.92, "r²SCAN": 1.29}, "r²SCAN+rVV10": {"zero-point_energy_above_the_free_gas's_eV": 0.04, "gas's_wavenumbers_per_cm": [160, 180, 230], "nearest_contacts_Å": "Ar···N 2.79, Ar···N 2.84, Ar···N 2.87, Ar···N 2.88, Ar···N 2.92, Ar···N 2.97", "gas's_Bader_charge": -0.05, "from_its_centre_to_the_untouched_film's_nearest_atom_Å": 2.66, "film's_largest_move_Å": "N 0.18", "film's_strain_energy_eV": 0.15, "film's_bonds_changed": "none", "film's_atoms_within_4_Å_of_that_centre": "N -2.42 0.99 0.97; N 1.53 1.93 -1.41; N 1.21 -0.48 2.55; N 0.02 -2.54 -1.37; N 2.39 -1.66 0.15; N -1.90 -0.81 -2.14; Si -1.43 2.40 1.05; Si 1.64 -1.90 1.67; Si 1.65 -2.15 -1.34; N -0.08 2.22 2.09; N -0.94 2.95 -0.47; Si -0.03 2.53 -1.92; Si 0.06 0.78 3.12; N 1.86 -0.93 -2.49; N -2.23 -2.38 0.18; Si -0.70 -3.21 0.02; Si 2.48 0.69 -2.19; N 0.31 -3.05 1.44; Si -0.71 -1.85 -2.81; Si -2.18 0.73 -2.76; Si -3.08 -1.64 -1.17; N 3.08 1.88 0.87; N -0.85 1.77 -3.16; Si 2.29 2.98 -0.22; Si -2.86 0.06 2.46; Si -3.62 1.08 -0.34; N -1.47 -0.04 3.56"}}, "cell 5": {"energy_above_the_free_gas_eV": {"r²SCAN+rVV10": 1.42, "rev-vdW-DF2": 1.5, "PBE0-D3(BJ)": 1.31, "r²SCAN": 1.73}, "r²SCAN+rVV10": {"zero-point_energy_above_the_free_gas's_eV": 0.04, "gas's_wavenumbers_per_cm": [120, 190, 260], "nearest_contacts_Å": "Ar···N 2.57, Ar···N 2.68, Ar···Si 2.81, Ar···N 2.81, Ar···N 2.92, Ar···N 2.93", "gas's_Bader_charge": -0.04, "from_its_centre_to_the_untouched_film's_nearest_atom_Å": 2.36, "film's_largest_move_Å": "N 0.21", "film's_strain_energy_eV": 0.3, "film's_bonds_changed": "none", "film's_atoms_within_4_Å_of_that_centre": "N 1.68 -0.24 -1.93; N -2.22 1.51 -0.01; Si -2.79 -0.15 -0.23; N -0.30 -0.67 2.71; N -0.86 -2.67 0.82; N 1.53 -1.98 1.52; Si -1.20 2.49 1.10; Si -1.58 -1.70 2.00; N 2.43 1.93 -0.22; N 0.41 2.45 1.93; N -2.35 -1.71 -1.22; Si 3.00 0.44 -1.07; Si 2.07 1.93 1.52; N -2.84 -0.68 1.45; Si 1.61 -0.93 2.84; Si 1.08 0.78 -3.14; Si 1.58 -1.92 -2.43; N -0.56 0.27 -3.43; Si 2.65 -2.35 0.31; N 2.55 0.50 2.45; Si -1.49 -3.22 -0.69; N 3.58 -0.94 -0.15; Si 0.46 -3.34 1.64; N 1.97 -3.06 -1.15; N 0.07 -2.32 -3.20"}}}, "run_times": ["r²SCAN+rVV10 relaxation and vibrations of the free gas, in VASP (1 atoms): 98 s on 16 vCPUs (Intel Xeon).", "single points in r²SCAN+rVV10, then rev-vdW-DF2, then r²SCAN, then PBE0-D3(BJ), in VASP, 17 runs (1 to 113 atoms): 177 to 1,577 s each on 16 vCPUs (AMD EPYC, Intel Xeon).", "r²SCAN+rVV10 relaxation of the film alone, in VASP, 11 runs (112 atoms): 123 to 503 s each on 16 vCPUs (AMD EPYC, Intel Xeon).", "the search for sites and paths with the learned potential PET-MAD-S 1.6, 5 runs (113 atoms): 3,878 to 10,442 s each on 16 vCPUs (AMD EPYC, Intel Xeon).", "r²SCAN+rVV10 relaxation of the gas at a site, in VASP, 10 runs (113 atoms): 117 to 278 s each on 16 vCPUs (AMD EPYC, Intel Xeon).", "r²SCAN+rVV10 search for the saddle at a top, in VASP, 25 runs (113 atoms): 261 to 869 s each on 16 vCPUs (AMD EPYC, Intel Xeon).", "r²SCAN+rVV10 relaxations from both sides of the highest top, in VASP, 5 runs (113 atoms): 661 to 1,708 s each on 16 vCPUs (AMD EPYC, Intel Xeon).", "single points in r²SCAN+rVV10, in VASP, 10 runs (112 atoms): 133 to 256 s each on 16 vCPUs (AMD EPYC, Intel Xeon).", "r²SCAN+rVV10 vibrations of the gas in the held film, in VASP, 10 runs (113 atoms): 260 to 481 s each on 16 vCPUs (AMD EPYC, Intel Xeon)."]}